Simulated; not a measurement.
{"formula": "KPbBr3", "space_group": "Cmcm", "property": "spin–orbit splittings at the band edges", "method": {"name": "r²SCAN with spin–orbit coupling", "program": "dft", "known_error": "In our tests on 11 semiconductors with no atom heavier than tellurium, r²SCAN's split-off energies were typically 5% under the measured ones (in Carrier and Wei, arXiv:cond-mat/0403409), while its gaps are usually too narrow, and its spin splittings have had only one test against measurement (Sakano et al., arXiv:1205.3005)."}, "notes": ["The bands, and so the gap, were made self-consistent with spin–orbit coupling, with no atom moved.", "The crystal has an inversion, which with time reversal keeps every level twofold, so no band's spins are split.", "Coordinates of k are in the reciprocal axes of the conventional cell.", "The remaining notes are on the crystal's structure and ground state.", "Without spin–orbit coupling, the gap in r²SCAN+rVV10 of a halide of Tl or Pb is typically about 10% too narrow.", "With spin–orbit coupling a gap in r²SCAN+rVV10 is usually too narrow, so it needn't be nearer the real one than the gap without."], "caution": "The crystal's structure or ground state is in some doubt; see the notes after the results.", "structure": {"cell": {"a": 4.353, "b": 14.136, "c": 11.014}, "sites": [["K", "4c", 0, 0.2489, 0.25], ["Pb", "4a", 0, 0, 0], ["Br", "4c", 0, 0.9188, 0.25], ["Br", "8f", 0, 0.3571, 0.5596]], "relaxed_in": "r²SCAN+rVV10", "starting_structure": "a calculated one, made by putting other elements into a structure from the Materials Project or the Crystallography Open Database and relaxing it with the learned potential PET-OMat"}, "values": {"r²SCAN_gap_without_the_coupling_eV": 3.24, "r²SCAN_gap_with_the_coupling_eV": 2.46, "valence_top_at": "near k = (0.25, 0, 0)", "conduction_bottom_at": "zone-boundary point k = (0, 1, 0)", "valence_spin_splitting_meV": 0, "valence_spin_splitting_coefficient_α_eV_Å": 0, "conduction_spin_splitting_meV": 0, "conduction_spin_splitting_coefficient_α_eV_Å": 0}, "ground_state": {"method": "r²SCAN+rVV10", "program": "dft", "energy_above_hull_meV_per_atom": 10, "magnetic_order": "none"}, "notes_on_the_results": {"notes": ["Without the coupling, neither edge is a threefold level that lies clear of the other bands, so no split-off energy is given.", "The remaining notes are on the crystal's structure and ground state.", "Another structure of this formula, one built by analogy in space group Pnma, lies 7 meV per atom below the crystal."]}, "run_times": {"this_property": ["r²SCAN single point, 2 runs (10 atoms): 9 s (24 k-points) and 22 s (108 k-points) on 4 vCPUs (Intel Xeon).", "r²SCAN single point with band energies, 3 runs (10 atoms, 24 k-points): from 12 s (bands at 7 k-points) to 22 s (bands at 54 k-points) on 4 vCPUs (Intel Xeon), summing to 47 s.", "r²SCAN+SOC single point with band energies (10 atoms, 24 k-points, with a search for the band edges over many further k-points): 13 s on 16 vCPUs (Intel Xeon).", "Together these used 8.7 vCPU-minutes."]}}